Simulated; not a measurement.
{"formula": "GeBr2", "space_group": "Cmce", "property": "effective masses", "method": {"name": "r²SCAN+rVV10 without spin–orbit coupling or phonons, as the bare bands' conductivity masses, averaged over each edge's carriers at 300 K", "program": "The DFT code and BoltzTraP2 26.3.1", "known_error": "In our tests against HSE06 with spin–orbit coupling, r²SCAN's mean masses were 8% off for the electrons of 12 semiconductors and 13% off for the holes of nine, which were mostly too light."}, "notes": ["The layers lie in the ab plane.", "A carrier's mass is the harmonic mean over directions.", "The distance to the next band is the least at one k-point, among the states within 0.1 eV of the edge.", "Coordinates of k are in the reciprocal axes of the conventional cell.", "The remaining notes are on the crystal's structure and ground state.", "The gap of a halide in r²SCAN+rVV10 is typically 25 to 35% too narrow, by our tests."], "values": {"electron_mass_mₑ": 0.4, "electron_masses_by_direction_mₑ": {"along a": 0.28, "along b": 0.3, "along c": 1.8}, "electron_mass_within_layers_mₑ": 0.29, "electron_density_of_states_mass_mₑ": 0.5, "effective_density_of_conduction_states_at_300_K_per_cm3": 8.9e+18, "conduction_bottom_at": "Γ", "distance_to_the_next_conduction_band_eV": 0.06, "hole_mass_mₑ": 1.1, "hole_masses_by_direction_mₑ": {"along b": 0.89, "along c": 1.1, "along a": 1.5}, "hole_mass_within_layers_mₑ": 1.1, "hole_density_of_states_mass_mₑ": 2.1, "effective_density_of_valence_states_at_300_K_per_cm3": 7.8e+19, "valence_top_at": "near k = (0, 0.28, 0)", "distance_to_the_next_valence_band_eV": 0.17}, "structure": {"cell": {"a": 4.007, "b": 6.86, "c": 12.919}, "sites": [["Ge", "4a", 0, 0, 0], ["Br", "8f", 0, 0.1653, 0.3749]], "relaxed_in": "r²SCAN+rVV10", "starting_structure": "a guess, made by putting other elements into another crystal's structure, and relaxing or resizing it with learned potentials"}, "ground_state": {"method": "r²SCAN+rVV10", "program": "dft", "energy_above_hull_meV_per_atom": 20, "magnetic_order": "none"}, "notes_on_the_results": {"notes": ["The remaining notes are on the crystal's structure and ground state.", "The crystal lies 20 meV per atom above another structure of this formula, one from the Materials Project in space group P2_1/c, whose strongest bonds, judged by their lengths, form chains."]}, "run_times": {"this_property": ["r²SCAN+rVV10 single point with band energies, 3 runs (6 atoms, 48 k-points): from 6 s (bands at 1 k-point) to 17 s (bands at 136 k-points) on 4 vCPUs (Intel Xeon), summing to 35 s.", "r²SCAN+rVV10 single point with band energies, 4 runs (6 atoms, 48 k-points): from 7 s (bands at 252 k-points) to 11 s (bands at 320 k-points) on 16 vCPUs (Intel Xeon), summing to 36 s.", "BoltzTraP2, band interpolation and Boltzmann transport (6 atoms, 4 bands, 695 irreducible k-points): 33 s on 4 vCPUs (AMD EPYC).", "Together these used 14 vCPU-minutes."]}}